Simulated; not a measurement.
{"formula": "Hf3CoN", "space_group": "Cmcm", "property": "orbital make-up of the electronic states", "method": {"name": "r²SCAN, with Löwdin's projections of the states", "program": "our DFT code", "known_error": "In our tests on 61 crystals, our DFT code and VASP agreed within 0.05 eV on a centre and 1 point on a share nine times in ten, but another choice of orbitals often changes a share by 10 to 60% of itself, and typically moves a centre by 0.1 eV, or by 0.3 for an early metal's d and 0.7 for a metal's p."}, "notes": ["Our DFT code projects the states on free atoms' orbitals, made orthogonal by Löwdin's method, and our own script averages over energy, so counts and shares are approximate.", "A shell's centre is the mean energy of the middle 80% of its filled states, over all its element's atoms, and its marks are the means around their 10% and 90% points. Its count includes its share of the bonds, so a formally empty shell has one too.", "What a shell has below the lowest energy that is counted, as in the 2s bands of N, O and F, is left out, so its count can be short.", "Energies are from the Fermi level, and states are counted down to −12 eV. A shell may have gaps between its marks, so its centre is a mean and needn't be a level. Weight in a distant band can pull a mark far out, and the centre too.", "Densities of states are of both spins, and are converged to about 5%, except beside narrow peaks and in dips. Those at the Fermi level are averaged over about 0.1 eV, so beside a steep edge they take in its tail.", "The rest of the states lies in shells that aren't named, such as most elements' outer s, or in no orbital, as between the atoms. Most metals' empty p shells aren't projected on, so their neighbours' counts and shares take in part of that weight.", "These states are calculated without spin–orbit coupling, which would split Hf 5d.", "The remaining notes are on the crystal's structure and ground state.", "r²SCAN can give a metal moments that are too large, or that the real one lacks, and can choose the wrong order."], "values": {"filled_shells": {"Hf 5d": {"electrons_per_atom": 2.9, "centre_eV": -2.39, "lower_mark_eV": -5.6, "upper_mark_eV": -0.5}, "Co 3d": {"electrons_per_atom": 7.8, "centre_eV": -2.17, "lower_mark_eV": -3.1, "upper_mark_eV": -1.0}, "N 2p": {"electrons_per_atom": 4.1, "centre_eV": -5.1, "lower_mark_eV": -6.4, "upper_mark_eV": -2.8}}, "states_at_the_fermi_level_per_eV_per_atom": 0.35, "mean_states_per_eV_per_atom_in_ranges_from_the_fermi_level": {"−1.5 to 0 eV": 0.72, "−0.3 to 0 eV": 0.35, "0 to 0.3 eV": 0.43, "0 to 1.5 eV": 0.62}, "shares_at_the_fermi_level_percent": {"Hf 5d": 65, "Co 3d": 22, "N 2p": 2, "the rest": 11}, "states_at_the_fermi_level_per_eV_per_atom_of_its_element": {"Hf 5d": 0.38, "Co 3d": 0.38, "N 2p": 0.034}}, "structure": {"cell": {"a": 3.237, "b": 11.065, "c": 8.641}, "sites": [["Hf", "4c", 0, 0.0636, 0.25], ["Hf", "8f", 0, 0.3665, 0.0637], ["Co", "4c", 0, 0.7473, 0.25], ["N", "4a", 0, 0, 0]], "relaxed_in": "r²SCAN", "starting_structure": "a calculated one, made by putting other elements into a structure from the Materials Project or the Crystallography Open Database and relaxing it with the learned potential PET-OMat"}, "ground_state": {"method": "r²SCAN", "program": "our DFT code", "energy_above_hull_meV_per_atom": 0, "magnetic_order": "ferromagnetic"}, "notes_on_the_results": {"notes": ["Within 1.5 eV of the Fermi level the density of states, per eV and atom and averaged over about 0.1 eV, is highest (1.17) at −1.30 eV. Within 1.5 eV of the Fermi level it is lowest (0.34) at −0.05 eV."]}, "run_times": {"this_property": ["Our DFT code, r²SCAN single point with density of states (10 atoms, 484 k-points, 3,528-point k-mesh for the density of states, spin-polarised): 2.5 min on 16 vCPUs (AMD EPYC)."]}}